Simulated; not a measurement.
{"formula": "Y4Ni3Ag", "space_group": "Pmm2", "property": "relaxed structure and formation energy", "method": {"name": "r²SCAN", "program": "dft", "known_error": "On alloys and other crystals with few anions or none in our tests, it missed measured formation enthalpies by 0.05 eV per atom and volumes by 1.5% on average. Its competing phases and elements may have used any of our builds. Put on one zero, their energies agreed within 0.13 meV per atom in nine of ten, but about one magnetic run in fifty ended in another state."}, "notes": ["A learned potential took the relaxation's first steps, and DFT finished it. No distortion of lower symmetry was looked for, except any that an order of spins or orbitals brings, so the crystal may be unstable against one.", "The hull is built from a list of measured and predicted phases of these elements, in the same method. Most of those were relaxed by a learned potential and then loosely by DFT, which in a few left the potential's cell as it was.", "In our tests the cohesive energies of 22 transition metals missed by 0.4 eV per atom on average, and a compound carries its elements' errors in proportion.", "The states at the Fermi level are averaged over about 0.1 eV.", "A label such as Y1 counts that element's sites, in the structure's order.", "The formation energy is relative to hcp Y (ferromagnetic in r²SCAN, unlike the real metal; the moments lower that metal by about 40 meV per Y atom), ferromagnetic fcc Ni and fcc Ag.", "Our list of phases has no other structure of this formula, so none was compared."], "values": {"formation_energy_eV_per_atom": -0.327, "energy_above_hull_meV_per_atom": 35, "cohesive_energy_eV_per_atom": 4.49, "band_gap_eV": 0.0, "states_at_fermi_level_per_eV_per_atom": 0.71, "unenhanced_sommerfeld_coefficient_mJ_per_K2_per_mol_of_atoms": 1.67, "density_g_per_cm3": 6.28, "volume_Å3_per_atom": 21.14, "magnetic_order": "none", "dimensions_of_bonding": 3, "is_polar": true, "nearest_neighbours_Å": {"Ni–Ni": 2.63, "Ni–Ag": 2.7, "Y–Ni": 2.76}, "neighbours": {"Y1": "3 Ni (1 at 2.93 and 2 at 2.97 Å) and 4 Ag at 2.98 Å", "Y2": "5 Ni (1 at 2.81 and 4 at 2.99 Å), 2 Ag at 2.98 Å and 4 Y at 3.60 Å", "Y3": "7 Ni (2 at 2.82, 1 at 2.90 and 4 at 2.97 Å) and 6 Y (2 at 3.47 and 4 at 3.60 Å)", "Y4": "6 Ni (2 at 2.76 and 4 at 2.95 Å), 1 Ag at 3.08 Å and 2 Y at 3.47 Å", "Ni1 and Ni2": "2 Ni at 2.63 Å and 7 Y at 2.76 to 2.97 Å", "Ni3": "2 Ag at 2.70 Å and 7 Y (1 at 2.90, 2 at 2.97 and 4 at 2.99 Å)", "Ag": "2 Ni at 2.70 Å (109° apart) and 7 Y (6 at 2.98 and 1 at 3.08 Å)"}, "shortest_distances_of_other_pairs_Å": {"Ag–Ag": 3.76}, "lowest_mixture_of_other_formulas": [{"formula": "YNi", "space_group": "Pnma", "share_of_atoms": 0.75, "formation_energy_eV_per_atom": -0.374, "structure_is_from": "the Materials Project"}, {"formula": "YAg", "space_group": "Pm-3m", "share_of_atoms": 0.25, "formation_energy_eV_per_atom": -0.323, "structure_is_from": "the Materials Project"}], "energy_above_that_mixture_meV_per_atom": 35}, "structure": {"cell": {"a": 3.757, "b": 4.4, "c": 10.232}, "sites": [["Y", "1a", 0, 0, 0], ["Y", "1b", 0, 0.5, 0.2981], ["Y", "1c", 0.5, 0, 0.508], ["Y", "1d", 0.5, 0.5, 0.7705], ["Ni", "1a", 0, 0, 0.7138], ["Ni", "1b", 0, 0.5, 0.573], ["Ni", "1c", 0.5, 0, 0.2244], ["Ag", "1d", 0.5, 0.5, 0.0714]], "relaxed_in": "r²SCAN", "before_relaxation": {"source": "a calculated one from the Alexandria database", "space_group": "Pmm2", "cell": {"a": 3.749, "b": 4.455, "c": 10.29}, "sites": [["Y", "1a", 0, 0, 0], ["Y", "1b", 0, 0.5, 0.2987], ["Y", "1c", 0.5, 0, 0.5078], ["Y", "1d", 0.5, 0.5, 0.7713], ["Ni", "1a", 0, 0, 0.7159], ["Ni", "1b", 0, 0.5, 0.5719], ["Ni", "1c", 0.5, 0, 0.2254], ["Ag", "1d", 0.5, 0.5, 0.0709]]}}, "notes_on_the_results": {"notes": ["No lower state came from starting with parallel or opposed spins."]}, "run_times": {"relaxation_and_ground_state": ["The learned potential PET-OMat, first guess at the structure, which DFT may not use (8 atoms): 8 s on 4 vCPUs (Intel Xeon).", "r²SCAN single point, 8 runs (8 atoms): from 13 s (192 k-points, light settings) to 40 s (528 k-points) on 4 vCPUs (AMD EPYC), summing to 3.3 min.", "r²SCAN single point, 4 runs (16 atoms, 96 k-points, spin-polarised, light settings): 19 to 25 s each on 16 vCPUs (AMD EPYC), summing to 86 s.", "r²SCAN relaxation, 2 runs (8 atoms): 13 s (528 k-points, 5 steps) and 15 s (240 k-points, 6 steps) on 16 vCPUs (AMD EPYC).", "r²SCAN single point with band energies (8 atoms, 252 k-points, bands at 255 k-points): 14 s on 16 vCPUs (AMD EPYC).", "Together these used 48 vCPU-minutes."]}}